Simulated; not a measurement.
{"step": "Ti(NH)Cl* → Ti(HCl)N*", "face": "TiN(100)", "about": "Part of a network of reactions for the thermal atomic layer deposition of TiN on itself. The slab was cut from the crystal at rev-vdW-DF2's lattice (a = 4.230 Å), and is 6.4 Å thick, with its lowest 50% of atoms held and N and Ti outermost. In rev-vdW-DF2 it had the lowest surface energy of 6 endings with the film's own formula, of 6 low-index faces that aren't polar, each in its smallest cell. In rev-vdW-DF2's tests of this slab with Cl, CO and an adatom, a finer k-mesh than the energies' moved an energy of adsorption by up to 0.03 eV (1.4%), a wider cell (where the site was the same) by 0.010 eV (0.5%), and more held layers by 0.12 eV (6.2%), where the percentages are of those energies' mean size. Its low work function can bring the program's warning of density in the vacuum, but 7.5 Å more vacuum moved the energies of NH₃, NH₂ and Br by under 0.001 eV (0.1% of their binding). Vibrations are taken on a rigid slab, so by the reduced mass the stretch of a bond to one of its N, other than H's, can be a quarter or more too low.", "method": "Plane-wave PAW DFT in our DFT code. rev-vdW-DF2 made the structures and vibrations, from starts that learned potentials proposed, and r²SCAN+rVV10, optB88-vdW and RPBE are single points on those structures. optB88-vdW is close kin to rev-vdW-DF2, so their agreement shows little, and RPBE has no dispersion, so it binds large fragments too weakly. A star marks what is adsorbed. Each fragment is alone in its cell on a clean face, where a film that grows is crowded and rough. Energies are electronic, with no zero-point energy unless they say so. The slab is Ti48N48, with its lowest 48 atoms held, in a cell of 1.07 nm² by 25 Å, with a dipole correction. Its k-mesh is 2×2 shifted for structures and 3×3 for energies, which are extrapolated from a Gaussian smearing of 0.2 eV. Each energy had a search for lower electronic states. rev-vdW-DF2's also tested for a magnet, and the other methods have spin only where it found one. Wavenumbers are with the slab held still, so by the reduced mass the stretch of a bond to one of its atoms is too low, by up to about half where that atom is much the lighter. Reactants and products are each at their lowest found, and apart, from runs that aren't among those timed here. Atoms count as bonded within 1.22 times the sum of their covalent radii plus 0.1 Å, and hollows of different stacking aren't told apart.", "search": "The learned potential PET-MAD began 36 scans and 80 guesses with the bonds half made, and refined the lowest. DFT tried 1 of the lowest paths, and a lower one may exist. Moves between sites and conformers are taken to be faster than the step. One calculator jumped between all these structures, which is the likely cause of any warning on its trajectory's energy.", "known_errors": ["Against 15 barriers of small molecules on Ru, Rh, Ir and NiAl, derived from measurements (three are those of functionals that match molecular beams, one of them RPBE), the mean absolute error was 0.41 eV (46% of the mean size) in rev-vdW-DF2, 0.50 (55%) in r²SCAN+rVV10, 0.35 (39%) in optB88-vdW and 0.16 (18%) in RPBE. On average rev-vdW-DF2 put the 7 from the gas 0.56 eV (77%) too low, the 5 splittings on the surface 0.29 eV (31%) too low and the 3 recombinations 0.28 eV (22%) too high. In rev-vdW-DF2, 29 differences between them of over 0.2 eV (0.87 on average) were 58% off, and 86% had the right sign. So rev-vdW-DF2 missed our pass mark (0.2 eV and 25%, with differences under 50% off and 85% right in sign). RPBE met it. Trends between faces are barely tested. No measured case had a halogen, a precursor or a large ligand, or was on Mo or a silicide.", "In all 26 whole reactions that were checked against tabulated enthalpies (of metal halides, carbonyls and RuO₄), all four methods put the way from the gaseous precursor to the film too far uphill, by a mean 1.6 to 1.9 eV a molecule (47% to 57% of the mean size). Their spread doesn't show this error, and how it's shared among the steps is unknown.", "A random 162 steps were searched again on PET-MAD alone, about three times as hard and from another seed. In rev-vdW-DF2 its top was over 0.1 eV lower (about 14% of a typical barrier) in 24, and that much higher in 11. Only 10 of the lower ones were converged saddles that lead to the products, and those were at most 0.5 eV lower.", "As a test of the program alone, VASP made r²SCAN+rVV10 single points on the same structures for 1099 steps of smaller fragments without spin. Its barriers differed from our DFT code's by a mean 0.004 eV (0.6% of their mean size), and by at most 0.03."], "outcome": "On the lowest proposed path DFT found no saddle, and its products relaxed straight back to the reactants. The path may rise further, so the barrier is a lower bound for it. The top is no stationary point: DFT relaxed it with its reacting coordinates held where PET-MAD's path was highest, and with springs on any other bond within the adsorbate that was about to part.", "in_rev-vdW-DF2": {"apart": {"Ti(NH)Cl*": "Ti to 1 N and 4 Ti; Cl to 1 Ti; N to 1 Ti"}, "along_the_path": {"before": {"eV_against_the_top_on_the_structures_mesh": -2.97, "parting_N3–H4_Å": 1.02, "forming_Cl2–H4_Å": 4.86, "bonded": "Ti to 1 N and 4 Ti; Cl to 1 Ti; N to 1 Ti"}, "top": {"eV_against_the_top_on_the_structures_mesh": 0.0, "parting_N3–H4_Å": 2.67, "forming_Cl2–H4_Å": 1.29, "bonded": "Ti to 1 N and 4 Ti; N to 1 Ti"}}, "at_the_top": {"bonds_to_the_slab_Å": {"Ti1–N(s)": [1.94], "Ti1–Ti(s)": [2.75, 3.0, 3.03, 3.12], "N3–Ti(s)": [1.9]}, "own_bonds_Å": {"Ti1–Cl2": 2.65, "Ti1–N3": 1.74, "Cl2–H4": 1.29}, "bader_charge_e": -0.1, "bader_charges_e": {"Ti1": 1.14, "Cl2": -0.34, "N3": -1.23, "H4": 0.33}, "work_function_eV": {"clean": 3.17, "with_it": 3.01}, "d_band_centre_of_the_bonded_atoms_when_clean_eV": 0.79, "largest_move_of_a_slab_atom_Å": 0.33, "wavenumbers_cm-1": "341i 271i 25 67 104 130 200 209 323 552 808 2819", "structure_Å": "Ti1 0.00 0.00 1.97; Cl2 0.02 -0.48 4.57; N3 -0.31 1.71 2.04; H4 -0.23 0.79 4.55; Ti(s) 0.48 -2.26 -0.13; Ti(s) -0.39 2.04 0.17; Ti(s) 2.20 0.31 -0.09; Ti(s) -2.11 -0.55 -0.09; N(s) 0.04 -0.12 0.03"}}, "notes": ["Ti(HCl)N* has no energy, as it relaxed to TiHNCl*."], "run_times": ["a search for a fragment's poses with the learned potential PET-MAD (100 atoms): 559 s on 16 vCPUs (Intel Xeon).", "a search for a step's saddles with the learned potential PET-MAD (100 atoms): 877 s on 16 vCPUs (Intel Xeon).", "rev-vdW-DF2 search for a saddle and its ends in our DFT code, with the learned potential PET-MAD choosing the steps (100 atoms): 3,310 s on 16 vCPUs (Intel Xeon).", "rev-vdW-DF2 relaxation of a slab in our DFT code (96 atoms): 72 s on 16 vCPUs (Intel Xeon).", "rev-vdW-DF2 single point on a slab in our DFT code, with a search for lower electronic states, 3 runs (96 to 100 atoms): 53 to 360 s each on 16 vCPUs (AMD EPYC, Intel Xeon).", "r²SCAN+rVV10 single point on a slab in our DFT code, with a search for lower electronic states, 2 runs (96 to 100 atoms): 141 to 158 s each on 16 vCPUs (AMD EPYC).", "optB88-vdW single point on a slab in our DFT code, with a search for lower electronic states, 2 runs (96 to 100 atoms): 53 to 76 s each on 16 vCPUs (AMD EPYC).", "RPBE single point on a slab in our DFT code, with a search for lower electronic states, 2 runs (96 to 100 atoms): 59 to 125 s each on 16 vCPUs (AMD EPYC, Intel Xeon).", "rev-vdW-DF2 force constants of an adsorbate by finite differences in our DFT code (100 atoms): 664 s on 16 vCPUs (Intel Xeon)."]}